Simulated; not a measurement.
{"formula": "V4W5", "space_group": "C2/m", "property": "optical response and colour of a metal", "method": {"name": "r²SCAN", "program": "dft", "known_error": "In our tests on 21 metals, its reflectance near 633 nm missed the measured one by 4 percentage points in the median, but by 19 to 28 in copper, TiN and AuAl₂, and in an earlier test by 38 in VN."}, "notes": ["The spectrum is that of independent particles, without local fields or spin–orbit coupling. The free electrons' damping isn't calculated, but taken as 0.1 eV. The transitions between bands are smeared by 0.1 eV, and their lifetimes, which would smooth peaks and dips, are left out.", "A reflectance is a flat surface's at normal incidence, and the colour is that of its mirror reflection in daylight. They and ε are means over polarisations. The film is free-standing and has that mean ε, and the sunlight is AM1.5G. The sphere is far smaller than the wavelength, and a value for a range is a mean over photon energy.", "The lowest plasmon is taken as the first energy at which ε₁ rises through zero with an ε₂ under 2, or under 5 if that zero is sharp."], "values": {"unscreened_plasma_energy_of_free_electrons_eV": 5.96, "least_unscreened_plasma_energy_over_polarisations_eV": 5.58, "polarisation_of_plasmon_and_onset": "in the direction in which the crystal conducts best", "lowest_plasmon_eV": null, "interband_onset_eV": null, "reflectance_percent": {"450 nm": 55, "550 nm": 56, "633 nm": 59, "650 nm": 59}, "permittivity_at_633_nm": {"ε1": -1.6, "ε2": 25}, "interband_ε2": {"0.5 eV": 92, "0.75 eV": 48, "1 eV": 35, "1.25 eV": 30, "1.5 eV": 29, "2 eV": 25, "3 eV": 21, "5 eV": 21}, "plasmonic_quality_−ε1/ε2_at_633_nm": 0.06, "colour_CIELAB": {"L*": 80, "a*": 2, "b*": 1, "C*": 2}, "sunlight_absorbed_by_an_opaque_piece_percent": 35, "daylight_through_a_10_nm_film_percent": 18, "width_of_hyperbolic_range_eV": 0.0, "absorption_of_a_small_sphere_in_water_um2_per_um3": {"400 to 700 nm": 11, "700 to 1350 nm": 4.3}, "mean_interband_ε2_from_800_to_2500_nm": 42}, "structure": {"cell": {"a": 9.308, "b": 4.338, "c": 8.013, "beta": 125.39}, "sites": [["V", "4i", 0.002, 0, 0.335], ["V", "4i", 0.3334, 0, 0.7765], ["W", "2a", 0, 0, 0], ["W", "4i", 0.3334, 0, 0.4454], ["W", "4i", 0.3342, 0, 0.112]], "relaxed_in": "r²SCAN", "starting_structure": "a calculated one from the Open Quantum Materials Database"}, "ground_state": {"method": "r²SCAN", "program": "dft", "energy_above_hull_meV_per_atom": 0, "magnetic_order": "none"}, "notes_on_the_results": {"notes": ["The free electrons' plasma energy is 5.96 eV (6.3 nearly perpendicular to the ab plane, 6.0 along b and 5.6 at 5° from a). The plasmon is given for light polarised in the direction in which the crystal conducts best. That polarisation's ε₁ first rises through zero at 2.23 eV, but with an ε₂ of 24 that is too damped to count as a plasmon. That polarisation has no plasmon up to 24 eV.", "For light polarised in the direction in which the crystal conducts best, the ε₂ of the transitions between bands is already over 1 at 0.3 eV, the lowest energy that is looked at, so no onset is given.", "The absorption of a small sphere of it in water has no strong, clear peak between 0.5 and 5 eV, but rises to 26 μm² per μm³ by 5 eV. The sphere's plasmon needs ε₁ near −3.5 and a small ε₂.", "From 2.79 eV to 4.00 eV, ε₁ is negative for one polarisation and positive for another, and that is the widest of several such stretches. But to count as hyperbolic it has to be larger in size than ε₂ in both, and no such range is 0.05 eV wide. Within that stretch it comes nearest at 3.38 eV, where ε is −0.87 + 18i nearly perpendicular to the ab plane and 0.92 + 19i along b."]}, "run_times": {"this_property": ["r²SCAN single point with independent-particle optics (9 atoms, 500 k-points, 86 empty bands): 77 min on 4 vCPUs (AMD EPYC)."]}}